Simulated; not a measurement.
{"formula": "K2PtTe2", "space_group": "Immm", "property": "surface energy and band edges", "of": {"face": "(0 1 0)", "termination": "Te, with K2Pt at 1.76 Å beneath it as cut"}, "method": {"name": "r²SCAN+rVV10 on a slab, with HSE06 for the band edges that are marked so", "program": "dft", "known_error": "In our tests on ten faces, ionisation energies were on average 0.4 eV off in HSE06 and 0.8 in r²SCAN, and up to 1.1 and 1.7 too low (MgO), and seven faces' affinities 0.3 and 0.4 eV off on average, and up to 0.9 and 1.2; the surface energy is untested."}, "notes": ["The band edges are the crystal's own, and leave out the face's states in the gap.", "The cut breaks 19.8 K–Te (3.61 Å) bonds per nm², for the two new faces together.", "The slab is bare and stoichiometric. A learned potential (PET-OMat) chose its cut and starting positions, from which r²SCAN+rVV10 relaxed it, with its middle held. A reconstruction may have been missed.", "The values leave out spin–orbit coupling.", "The remaining notes are on the crystal's structure and ground state.", "Without spin–orbit coupling, a narrow gap in r²SCAN+rVV10 of a compound of Sb, Te, Hg or Tl can be too wide as well as too narrow."], "structure": {"cell": {"a": 3.968, "b": 7.862, "c": 10.181}, "sites": [["K", "4i", 0, 0, 0.2946], ["Pt", "2b", 0, 0.5, 0.5], ["Te", "4g", 0, 0.2234, 0]], "relaxed_in": "r²SCAN+rVV10", "starting_structure": "a calculated one from the Materials Project", "slab": {"atoms": 30, "thickness_A": 23.6, "surface_cell": {"a": 3.97, "b": 10.18, "gamma": 90.0}}}, "values": {"surface_energy_J_per_m2": 0.46, "ionisation_energy_eV": 4.9, "electron_affinity_eV": 3.91, "ionisation_energy_hse06_eV": 5.23, "electron_affinity_hse06_eV": 3.72, "gap_at_face_eV": 0.36, "filled_surface_states_above_valence_top_eV": 0.63, "tensile_surface_stress_averaged_over_directions_N_per_m": -0.2, "outer_atoms_move_out_from_slab_middle_A": {"Te": -0.09}}, "ground_state": {"method": "r²SCAN+rVV10", "program": "dft", "energy_above_hull_meV_per_atom": 0, "magnetic_order": "none"}, "run_times": {"this_property": ["The learned potential PET-OMat, first guess at the structure, which DFT may not use (5 atoms): 8 s on 4 vCPUs (Intel Xeon).", "The learned potential PET-OMat, screening and relaxations of candidate slabs, 3 runs (at most 128 atoms): from 22 s (1 face) to 81 s (13 faces) on 16 vCPUs, summing to 2.1 min.", "r²SCAN+rVV10 relaxation in a fixed cell (15 atoms, 15 k-points, cell with vacuum, 4 steps): 20 s on 4 vCPUs (AMD EPYC 9R45).", "r²SCAN+rVV10 relaxation in a fixed cell (20 atoms, 15 k-points, cell with vacuum, 2 steps): 19 s on 16 vCPUs (AMD EPYC).", "r²SCAN+rVV10 single point, 4 runs: from 6 s (5 atoms, 72 k-points) to 25 s (20 atoms, 18 k-points, cell with vacuum) on 4 vCPUs, summing to 56 s.", "r²SCAN+rVV10 single point with band energies, 3 runs (cell with vacuum): from 17 s (20 atoms, 18 k-points, bands at 26 k-points) to 40 s (20 atoms, 18 k-points, bands at 32 k-points) on 16 vCPUs (Intel Xeon), summing to 94 s.", "r²SCAN+rVV10 single point with band energies (5 atoms, 135 k-points, bands at 1 k-point): 8 s on 4 vCPUs (Intel Xeon).", "HSE06 single point with band energies (5 atoms, 135 k-points, bands at 4 k-points): 26 s on 16 vCPUs (AMD EPYC).", "r²SCAN+rVV10 single point, 6 runs: from 15 s (5 atoms, 90 k-points) to 66 s (20 atoms, 18 k-points, cell with vacuum) on 4 vCPUs (Intel Xeon), summing to 3.5 min.", "r²SCAN+rVV10 single point, 2 runs (24 k-points, cell with vacuum): 14 s (20 atoms) and 29 s (30 atoms) on 16 vCPUs (Intel Xeon).", "HSE06 single point, 3 runs (cell with vacuum): from 15 s (15 atoms, 8 k-points) to 2.2 min (20 atoms, 10 k-points) on 16 vCPUs, summing to 2.8 min.", "r²SCAN+rVV10 relaxation in a fixed cell, 4 runs (cell with vacuum): from 12 s (15 atoms, 15 k-points, 4 steps) to 28 s (20 atoms, 10 k-points, 5 steps) on 16 vCPUs, summing to 80 s.", "r²SCAN+rVV10 single point with band energies (5 atoms, 60 k-points, bands at 1 k-point): 7 s on 4 vCPUs (Intel Xeon Platinum 8488C).", "Together these used 2.8 vCPU-hours.", "These runs were for 3 cuts of its faces together."]}}